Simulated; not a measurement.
{"formula": "Mg2Ag2Au", "space_group": "C2/m", "property": "plasma frequency and Fermi velocity", "method": {"name": "r²SCAN", "program": "The DFT code and BoltzTraP2 26.3.1", "known_error": "In our tests on 28 metals, its plasma frequencies missed the measured ones by 13% in the median and were mostly too high, most of all in the magnets Fe and FeSn, at 1.7 and 2.6 times the measured."}, "notes": ["BoltzTraP2 interpolated the bands from 1707 irreducible k-points. The sums over the Fermi surface are at 300 K, without spin–orbit coupling. The plasma frequency is Drude's, unscreened. All electrons are taken to have one mean free path λ, which isn't calculated. Correlations that make electrons heavier are left out."], "structure": {"cell": {"a": 8.947, "b": 4.093, "c": 6.399, "beta": 131.25}, "sites": [["Mg", "4i", 0.409, 0, 0.1967], ["Ag", "4i", 0.1967, 0, 0.6014], ["Au", "2a", 0, 0, 0]], "relaxed_in": "r²SCAN", "starting_structure": "a calculated one from the Alexandria database"}, "values": {"plasma_frequency_eV": 7.4, "rms_fermi_velocity_1e5_m_per_s": 12.0, "resistivity_times_mean_free_path_1e-16_ohm_m2": 11.1, "lowest_plasma_frequency_eV": 6.93, "highest_plasma_frequency_eV": 7.94, "resistivity_times_mean_free_path_along_best_axis_1e-16_ohm_m2": 10.2, "resistivity_times_mean_free_path_along_worst_axis_1e-16_ohm_m2": 11.8}, "ground_state": {"method": "r²SCAN", "program": "dft", "energy_above_hull_meV_per_atom": 49, "magnetic_order": "none"}, "notes_on_the_results": {"notes": ["The plasma frequency is 7.94 eV at 15° from a, 7.29 along b and 6.93 at 15° from the normal to the ab plane, with a root mean square of 7.40. On their own k-mesh, these sums have 0.26 states per eV and atom at the Fermi level.", "The resistivity times λ is 10.2 × 10⁻¹⁶ Ω m² at 18° from a, 11.4 along b and 11.8 at 18° from the normal to the ab plane, with a harmonic mean of 11.1.", "The remaining notes are on the crystal's structure and ground state.", "The crystal's relaxation began in space group C2/c with 10 atoms in the primitive cell, and ended within 0.03 Å of the higher symmetry of space group C2/m."]}, "run_times": {"this_property": ["r²SCAN single point with band energies, 3 runs (5 atoms, 480 k-points): from 15 s to 17 s (both of those: bands at 320 k-points) on 4 vCPUs (Intel Xeon), summing to 48 s.", "r²SCAN single point with band energies, 2 runs (5 atoms, 480 k-points): 7 s (bands at 632 k-points) and 26 s (bands at 1,707 k-points) on 16 vCPUs.", "BoltzTraP2, band interpolation and Boltzmann transport, 3 runs (5 atoms, 4 bands): from 20 s (632 irreducible k-points) to 21 s (238 irreducible k-points) on 4 vCPUs (Intel Xeon), summing to 61 s.", "Together these used 16 vCPU-minutes."]}}